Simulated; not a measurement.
{"formula": "Sr2Al6O11", "space_group": "Pnnm", "property": "point defect", "of": {"defect": "Si on Al's site", "site": ["Al", "8h", 0.1191, 0.286, 0.2054]}, "method": {"name": "DD-RSH-CAM supercell at one k-point, with the atoms relaxed from where r²SCAN left them after a search in PBEsol, and corrected for its size, with r²SCAN's changes of energy in a larger supercell of 304 atoms", "program": "VASP 6.6.1, with our DFT code for the band gap and the permittivities, and pydefect 0.10.1 for the correction", "known_error": "Seventeen donors' levels were 0.19 eV from measured ones on average, but the six deeper than 0.1 eV were 0.4 off and the worst 1.7; those tests had no larger supercell and no relaxation in the hybrid."}, "notes": ["Only the nearest neighbours are listed, so longer bonds may be left out. An element's sites are numbered in the order in which the structure lists them.", "In our tests on nine oxides of Zn, Cd or main-group metals, DD-RSH-CAM's gap was always wider than the measured one, by 0.7 eV on average. So this gap may be too wide, and levels may lie nearer one edge or both than is given.", "The remaining notes are on the crystal's structure and ground state.", "The gap in r²SCAN is typically 20 to 30% too narrow, by our tests."], "caution": "Some of these results are doubtful; see the notes after them.", "structure": {"cell": {"a": 4.883, "b": 21.936, "c": 8.404}, "sites": [["Sr", "4g", 0.0392, 0.1545, 0], ["Sr", "4g", 0.3818, 0.6386, 0], ["Al", "2a", 0, 0, 0], ["Al", "2c", 0, 0.5, 0], ["Al", "4e", 0, 0, 0.3331], ["Al", "8h", 0.0085, 0.4256, 0.321], ["Al", "8h", 0.1191, 0.286, 0.2054], ["O", "4g", 0.062, 0.2966, 0], ["O", "4g", 0.3294, 0.4551, 0], ["O", "4g", 0.3267, 0.0558, 0], ["O", "8h", 0.0033, 0.6537, 0.3187], ["O", "8h", 0.0246, 0.7843, 0.2629], ["O", "8h", 0.1504, 0.9513, 0.163], ["O", "8h", 0.1773, 0.5482, 0.1583]], "relaxed_in": "r²SCAN", "starting_structure": "a measured one from the Crystallography Open Database"}, "values": {"host_band_gap_eV": 8.13, "stable_charges": [1, -1], "transition_levels": [{"charges": "+1/-1", "above_valence_band_eV": 7.03, "below_conduction_band_eV": 1.1}]}, "ground_state": {"method": "r²SCAN", "program": "our DFT code", "energy_above_hull_meV_per_atom": 0, "magnetic_order": "none"}, "notes_on_the_results": {"notes": ["Charges from +1 to −1 were calculated, in a supercell of 152 atoms whose images lie 9.7 Å apart. There, at one mean-value k-point, away from Γ, VASP relaxed 43 defect structures with PBEsol, and then, with r²SCAN, the best at each charge that the defect held. A relaxation stops, often at its first step in the second functional, once it is predicted to gain under 4 meV more in the first or 8 meV in the second, and that gain is counted. One that runs out of steps may have up to 50 meV left. The size correction (after Kumagai and Oba) uses a static permittivity of 9.9 to 11.2 by axis. Each of three sites of Al had its own search through the charges. The numbers here are for the site Al5, on which the defect costs least in r²SCAN, to within 0.05 eV, at a charge of 0. Of the five sites that Al has, only three were calculated.", "VASP then relaxed the perfect cell and four of the defect's structures in DD-RSH-CAM, on the same lattice. The perfect cell's atoms moved by up to 0.06 Å, which gained 0.30 eV, and the defect's structures were given the same moves beforehand. The valence-band top is the perfect cell's highest level, moved by r²SCAN's step from its k-point to the true top. The gap of 8.13 eV is DD-RSH-CAM's by our DFT code on r²SCAN's structure, plus the 0.03 eV by which relaxing widened it at the cell's k-point. DD-RSH-CAM's share of exact exchange falls from 100% at short range to 35% at long range, which is the inverse of the crystal's electronic permittivity, and is half way between at 0.3 Å.", "With r²SCAN, VASP also relaxed the states that are stable or nearly so in a larger supercell, of 304 atoms whose images lie 12.9 Å apart, and corrected them likewise. That changed their energies by −0.03 eV at +1, +0.02 eV at 0 and −0.24 eV at −1. DD-RSH-CAM wasn't run in that cell, and its energies at those charges are given the same changes. A still larger cell might move a level by up to as much again, either way.", "As the Fermi level rises through the gap, the defect's charge goes from +1 to −1. (+1/−1) lies 7.03 eV above the valence-band top and 1.10 eV below the conduction-band bottom. It takes more than one electron at once (negative U), and there the charge 0 lies 0.51 eV higher.", "Counting from the valence-band top, the study from r²SCAN's energies, in HSE06's gap of 5.9 eV, has (+1/0) at 5.32 eV; (0/−1) at 5.50 eV. That puts (+1/0) 0.62 eV and (0/−1) 0.43 eV below HSE06's conduction-band bottom. That study's energy at a charge of 0 isn't plain r²SCAN's, whose self-interaction tends to spread a carrier. The trapped electron's energy is taken from its orbital, as calculated in the same structure without that carrier. Not all of that study's levels are settled.", "At a charge of +1, it has 4 O at 1.61 Å, where Al had 4 O at 1.73 to 1.76 Å. At a charge of −1, it has 3 O at 1.67 to 1.70 Å, where Al had 4 O at 1.73 to 1.76 Å (of which 1 O is now 3.25 Å away), and lies 1.2 Å off the site.", "The defect's own relaxation in DD-RSH-CAM gained 0.03 eV at +1, 0.05 eV at 0 and 0.10 eV at −1. With self-interaction taken out, the study in r²SCAN traps an electron 0.62 eV from the conduction-band bottom, at a charge of 0. Methods can differ by half an eV or more on such a carrier, even on one structure.", "At a charge of −1 at least one starting structure didn't settle, or rearranged the whole cell, and is left out.", "The levels on the other sites are only for information, and are from r²SCAN's energies in the first supercell, counted from HSE06's valence-band top. On Al2 it costs 0.33 eV more in mid-gap, and has (+1/0) shallow, about 0.053 eV from the conduction-band bottom by a hydrogen-like model. On Al1 it costs 1.11 eV more in mid-gap, and has (+1/0) shallow, about 0.053 eV from the conduction-band bottom by a hydrogen-like model."]}, "run_times": {"this_property": ["Our DFT code, r²SCAN DFPT permittivity and Born charges with their ground state (76 atoms, 12 k-points, further k-points of its own for the field's response): 82 s on 16 vCPUs (AMD EPYC).", "Our DFT code, RPA@r²SCAN dielectric matrix at one q-point with its ground state (76 atoms, 2 k-points, 3,755 empty bands, 100 eV screening cutoff): 14 min on 16 vCPUs (Intel Xeon).", "Our DFT code, DD-RSH-CAM single point (76 atoms, 8 k-points): 4.0 min on 32 vCPUs (AMD EPYC).", "Our DFT code, DD-RSH-CAM's screened stand-in single point with band energies (76 atoms, 8 k-points, bands at 4 k-points): 5.6 min on 32 vCPUs (AMD EPYC).", "Our DFT code, r²SCAN single point (76 atoms, 12 k-points): 35 s on 4 vCPUs (Intel Xeon 6975P-C).", "Our DFT code, HSE06 single point with band energies (76 atoms, 8 k-points, bands at 4 k-points): 5.3 min on 32 vCPUs (AMD EPYC).", "Our DFT code, r²SCAN single point with band energies (76 atoms, 24 k-points, bands at 4 k-points): 20 s on 16 vCPUs (AMD EPYC).", "Our DFT code, r²SCAN DFPT Γ-point phonons, permittivity and Born charges with their ground state (76 atoms, 12 k-points, further k-points of its own for the field's response): 8.7 min on 16 vCPUs (AMD EPYC).", "pydefect, finite-size charge corrections, 51 runs: 2 to 11 s each on 4 vCPUs, summing to 2.3 min.", "Its runs, timed or not, include those on the perfect crystal, and the semilocal search for the defect's structures."]}}